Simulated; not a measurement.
{"formula": "In4SnBr6", "space_group": "P4/mnc", "property": "electric field gradients and quadrupole couplings", "method": {"name": "r²SCAN+rVV10", "program": "dft", "known_error": "In our tests on 74 crystals, 83 quadrupole couplings of various elements lay typically 10% from the measured ones, and within 25% four times in five, though small ones can be far off."}, "notes": ["The gradients are for atoms at rest. Vzz is the tensor's principal value of largest size. A coupling is the size of eQVzz/h, for the isotope's tabulated quadrupole moment Q (Stone, IAEA, INDC(NDS)-0833, 2021). A site's number counts its element's sites in the structure's order.", "Spin–orbit coupling is left out, which can move the gradients at and beside In and Sn. In our tests it moved some heavy elements' by next to nothing, and Bi's in Bi₂Se₃ by over half.", "The remaining notes are on the crystal's structure and ground state.", "The gap of a halide in r²SCAN+rVV10 is typically 25 to 35% too narrow, by our tests."], "caution": "Some of these results are doubtful; see the notes after them.", "structure": {"cell": {"a": 8.505, "c": 9.575}, "sites": [["In", "8g", 0.1473, 0.6473, 0.25], ["Sn", "2a", 0, 0, 0], ["Br", "4e", 0, 0, 0.3029], ["Br", "8h", 0.1552, 0.3125, 0]], "relaxed_in": "r²SCAN+rVV10", "starting_structure": "a calculated one from the Alexandria database"}, "values": {"sites": {"In": {"Vzz_1e21_V_per_m2": -1.3, "asymmetry": 0.99, "isotope": "115In", "quadrupole_coupling_size_MHz": 24.3, "highest_NQR_line_MHz": 3.71}, "Sn": {"Vzz_1e21_V_per_m2": -4.04, "asymmetry": 0.0}, "Br1": {"Vzz_1e21_V_per_m2": 1.6, "asymmetry": 0.0, "Vzz_axis": "along c (towards a neighbouring Sn)", "isotope": "79Br", "quadrupole_coupling_size_MHz": 11.9, "highest_NQR_line_MHz": 5.96}, "Br2": {"Vzz_1e21_V_per_m2": -5.36, "asymmetry": 0.85, "Vzz_axis": "at right angles to c", "isotope": "79Br", "quadrupole_coupling_size_MHz": 40.0, "highest_NQR_line_MHz": 22.3}}}, "ground_state": {"method": "r²SCAN+rVV10", "program": "dft", "energy_above_hull_meV_per_atom": 37, "magnetic_order": "none"}, "notes_on_the_results": {"notes": ["By Löwdin's projections, Br1's p orbital along the axis of Vzz holds 1.76 electrons, and the two across it 1.78 each on average; Br2's p orbital along the axis of Vzz holds 1.81 electrons, and the two across it 1.76 each on average. These counts move charge from anions to cations, so they compare only between sites with like neighbours, and to about 0.03 electron. In our tests an imbalance of under 0.2 electron followed the gradient poorly.", "Where the asymmetry is near 1, Vzz's sign and axis say little."]}, "run_times": {"this_property": ["r²SCAN+rVV10 single point with electric field gradients (22 atoms, 54 k-points): 45 s on 4 vCPUs (Intel Xeon).", "r²SCAN+rVV10 single point (22 atoms, 54 k-points): 63 s on 4 vCPUs (Intel Xeon).", "Together these used 7.2 vCPU-minutes."]}}